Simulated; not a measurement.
{"formula": "GaV2O6", "space_group": "Cm", "property": "relaxed structure and formation energy", "method": {"name": "r²SCAN+U (U = 1 eV on V)", "program": "dft", "known_error": "On oxides and halides with a U in our tests, it missed measured formation enthalpies by 0.03 eV per atom and volumes by 1% on average. Its competing phases and elements may have used any of our builds. Put on one zero, their energies agreed within 0.13 meV per atom in nine of ten, but about one magnetic run in fifty ended in another state."}, "notes": ["A learned potential took the relaxation's first steps, and DFT finished it. No distortion of lower symmetry was looked for, except any that an order of spins or orbitals brings, so the crystal may be unstable against one.", "The hull is built from a list of measured and predicted phases of these elements, in the same method. Most of those were relaxed by a learned potential and then loosely by DFT, which in a few left the potential's cell as it was.", "The energies of the metals with a U, and of O₂, F₂ and Cl₂, each have a shift that is fitted to measured formation enthalpies.", "A label such as V1 counts that element's sites, in the structure's order.", "The formation energy is relative to α-Ga, V's fitted energy and O₂'s fitted energy.", "Our list of phases has no other structure of this formula, so none was compared.", "In our tests on six oxides and oxyhalides of Ti or V with one d electron, the gap in r²SCAN with a U was 0.1 to 0.7 eV too narrow in three, but about 0.8 too wide in the three whose measured gaps are only 0.1 to 0.2 eV.", "r²SCAN+U can choose the wrong magnetic order, or give one to a crystal that really has none.", "A U can give moments to a compound with one d electron that really has none, as it does the metal SrVO₃, and VO₂, whose ions really pair."], "caution": "Some of these results are doubtful; see the notes after them.", "values": {"formation_energy_eV_per_atom": -2.25, "energy_above_hull_meV_per_atom": 79, "band_gap_eV": 0.6, "gap_is_direct": false, "least_direct_gap_eV": 0.67, "density_g_per_cm3": 3.97, "volume_Å3_per_atom": 12.45, "magnetic_order": "ferromagnetic", "kind_of_order_is_decided_in_this_method": false, "net_moment_μB_per_formula_unit": 1.0, "dimensions_of_bonding": 3, "is_polar": true, "nearest_neighbours_Å": {"V–O": 1.66, "Ga–O": 1.88}, "neighbours": {"Ga": "6 O (4 at 1.88 to 1.95 and 2 at 2.27 Å)", "V1": "5 O (4 at 1.66 to 1.83 and 1 at 2.08 Å) [distorted VO₅ square pyramid]", "V2": "5 O (1 at 1.66 and 4 at 1.86 to 2.05 Å)", "O1 and O6": "1 V at 1.66 Å and 1 Ga at 1.88 to 1.93 Å (V–O–Ga 145 to 162°)", "O2": "3 V (2 at 1.86 and 1 at 2.08 Å)", "O3": "1 V at 1.69 Å and 2 Ga at 2.27 Å", "O4": "1 V at 1.87 Å and 2 Ga at 1.95 Å", "O5": "3 V (2 at 1.83 and 1 at 2.05 Å, the nearest two 130° apart)"}, "shortest_distances_of_other_pairs_Å": {"V–V": 3.12, "Ga–Ga": 3.32, "Ga–V": 3.32}, "lowest_mixture_of_other_formulas": [{"formula": "GaVO4", "space_group": "Cmcm", "share_of_atoms": 0.667, "formation_energy_eV_per_atom": -2.26, "structure_is_by_analogy": true}, {"formula": "VO2", "space_group": "P2_1/c", "share_of_atoms": 0.333, "formation_energy_eV_per_atom": -2.465, "structure_is_from": "our own calculations"}], "energy_above_that_mixture_meV_per_atom": 79}, "structure": {"cell": {"a": 9.725, "b": 3.319, "c": 6.968, "beta": 95.01}, "sites": [["Ga", "2a", 0, 0, 0], ["V", "2a", 0.2427, 0, 0.6736], ["V", "2a", 0.7269, 0, 0.294], ["O", "2a", 0.091, 0, 0.765], ["O", "2a", 0.1722, 0, 0.3825], ["O", "2a", 0.3675, 0, 0.8583], ["O", "2a", 0.5891, 0, 0.0893], ["O", "2a", 0.7855, 0, 0.5844], ["O", "2a", 0.8737, 0, 0.1889]], "relaxed_in": "r²SCAN+U (U = 1 eV on V)", "before_relaxation": {"source": "a calculated one from the Alexandria database", "space_group": "Cm", "cell": {"a": 9.958, "b": 3.42, "c": 7.03, "beta": 94.84}, "sites": [["Ga", "2a", 0, 0, 0], ["V", "2a", 0.2391, 0, 0.6679], ["V", "2a", 0.7241, 0, 0.2897], ["O", "2a", 0.0888, 0, 0.7656], ["O", "2a", 0.1722, 0, 0.377], ["O", "2a", 0.3652, 0, 0.8487], ["O", "2a", 0.5839, 0, 0.0886], ["O", "2a", 0.7776, 0, 0.5792], ["O", "2a", 0.8701, 0, 0.1796]]}}, "notes_on_the_results": {"notes": ["Through its 6 O, Ga shares edges with 2 Ga, and corners with 6 V. Through its 5 O, each V shares edges with 2 V, and corners with 3 Ga and 2 V (V–O–V 126 to 130°).", "The magnetic order is undecided, since the lowest states are too close to rank with confidence.", "The gap depends on the order: in r²SCAN+U and on the same k-points, another state, with opposed spins and no net moment, has a gap that is 0.08 eV wider.", "Occupations of the d shells' natural orbitals, out of 1 for each spin, with U = 1 eV on V: V1, majority 0.37, 0.35, 0.33, 0.31, 0.26 and minority 0.37, 0.34, 0.31, 0.30, 0.24; V2, majority 0.96, 0.33, 0.31, 0.28, 0.25 and minority 0.28, 0.26, 0.25, 0.22, 0.10.", "The electrons with a U may settle in several states, and this is the lowest that a search found in this cell.", "The band gap is indirect, from the zone-boundary point k = (0.5, 0.5, −0.5) to a point near k = (0, 0.51, 0). Both edges of the gap belong to the majority spin. The least direct gap within one spin lies at a point near k = (0, 0.52, 0). Here k is in the reciprocal axes of the conventional cell."]}, "run_times": {"relaxation_and_ground_state": ["The learned potential PET-OMat, first guess at the structure, which DFT may not use (9 atoms): 11 s on 4 vCPUs (AMD EPYC).", "r²SCAN+U single point, 10 runs (spin-polarised): from 8 s (9 atoms, 96 k-points) to 88 s (36 atoms, 60 k-points, light settings) on 16 vCPUs, summing to 5.3 min.", "r²SCAN+U single point, 12 runs: from 8 s (9 atoms, 162 k-points, light settings) to 55 s (18 atoms, 192 k-points, spin-polarised) on 4 vCPUs, summing to 4.0 min.", "r²SCAN+U search for the lowest filling of the orbitals, 2 runs (9 atoms, 30 k-points, spin-polarised, light settings): 6 to 12 s each on 4 vCPUs.", "r²SCAN+U relaxation (9 atoms, 162 k-points, spin-polarised, 10 steps): 1.8 min on 4 vCPUs (Intel Xeon Platinum 8259CL).", "r²SCAN+U single point with band energies (9 atoms, 384 k-points, bands at 282 k-points, spin-polarised): 21 s on 16 vCPUs (AMD EPYC).", "r²SCAN+U single point with band energies (9 atoms, 384 k-points, bands at 25 k-points, spin-polarised): 19 s on 4 vCPUs (AMD EPYC 9R45).", "Together these used 1.9 vCPU-hours."]}}